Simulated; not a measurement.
{"formula": "ErAl3C3", "space_group": "P6_3/mmc", "property": "band gap under pressure", "method": {"name": "r²SCAN, from cells of slightly less and more volume with the shape and atoms relaxed, at 0 K", "program": "our DFT code", "known_error": "In our tests of r²SCAN on nine mostly stiff crystals without moments, the gap's dE/d ln V was on average 1.0 eV from the measured one and its dE/dP 7 meV per GPa, though a soft crystal's error per GPa can be many times that; none of those tests used our PAW files with 4f in the core."}, "notes": ["With 4f held in the core, the band edges are those of the other electrons, and the real crystal may have a 4f level between them.", "The remaining notes are on the crystal's structure and ground state.", "Er is calculated as trivalent, with its 4f electrons held in the core, so their moment and levels are left out. Its PAW file is pslibrary's, regenerated with an added f projector that was set by agreement with VASP."], "caution": "The crystal's structure or ground state is in some doubt; see the notes after the results.", "values": {"gap_slope_with_pressure_meV_per_GPa": -10.3, "gap_slope_with_log_volume_eV": 1.76, "least_direct_gap_slope_with_log_volume_eV": 1.83, "hydrostatic_bulk_modulus_GPa": 171}, "structure": {"cell": {"a": 3.405, "c": 17.172}, "sites": [["Er", "2a", 0, 0, 0], ["Al", "2c", "1/3", "2/3", 0.25], ["Al", "4f", "1/3", "2/3", 0.6333], ["C", "2d", "1/3", "2/3", 0.75], ["C", "4f", "1/3", "2/3", 0.092]], "relaxed_in": "r²SCAN", "starting_structure": "a calculated one from the Materials Project"}, "ground_state": {"method": "r²SCAN", "program": "our DFT code", "energy_above_hull_meV_per_atom": 0, "band_gap_eV": 0.25, "magnetic_order_without_4f_moments": "none"}, "notes_on_the_results": {"notes": ["With 1% less and more volume (steps of 0.01 in ln V), and the shape and atoms relaxed, the pressure changes by +1.75 and −1.68 GPa, which is a bulk modulus of 171 GPa. Each 1% of volume changes a by 0.31% and c by 0.37%.", "The r²SCAN gap changes by −18 meV when squeezed and by +17 meV when stretched, so dE/d ln V is 1.76 eV and dE/dP is −10.3 meV per GPa.", "The least direct gap changes by −19 meV when squeezed and by +18 meV when stretched, so its dE/d ln V is 1.83 eV and its dE/dP is −10.7 meV per GPa.", "The remaining notes are on the crystal's structure and ground state.", "In r²SCAN, a gap as narrow as this crystal's is often half the real one, or less."]}, "run_times": {"this_property": ["Our DFT code, r²SCAN relaxation in a fixed cell, 5 runs (14 atoms, 363 k-points): from 7 s (1 step) to 10 s (2 steps) on 16 vCPUs (AMD EPYC), summing to 42 s.", "Our DFT code, r²SCAN single point with band energies, 2 runs (14 atoms, 162 k-points, bands at 97 k-points): 7 to 8 s each on 16 vCPUs (AMD EPYC).", "Together these used 15 vCPU-minutes."]}}